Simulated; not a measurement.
{"series": "Al0.67Sc0.33N with n Y on cation sites, in a cell of 48 formula units, as a film at 0% strain", "what_changes": "the number n", "about": "These values are gathered from the members' own records, and the series may have further members that aren't given here. A pair of members is compared in the methods that have both. The methods disagree on it if two put it in opposite orders, each by more than any stated margin, and it's otherwise too close to tell if one is within that margin. Signs are counted likewise. A percentage is null where the mean size is within the margin. Agreement between methods doesn't show that they're right.", "quantities": [{"quantity": "the wurtzite phase's gap, in eV", "methods_and_checks": ["DFT, from structures that the learned potential PET-MAD proposed. Each semilocal functional has its own relaxations, and any other method is a single point on those of r²SCAN+rVV10. A film is a bulk cell, strained from its own composition's stress-free wurtzite phase. The gap counts a defect's level. The nearest checks against measurements follow. The HSE06 gap, against AlScN, AlBN, AlYN and ZnMgO films: 12% off on 13 values (mark 10%); the changes are 39% off; 7 of 8 go the right way. This missed our marks."], "members": [{"member": "n = 0 (Al32Sc16N48)", "r²SCAN+rVV10": 3.7, "r²SCAN": 3.75, "PBEsol": 3.19, "LDA": 3.14, "HSE06": 4.58}, {"member": "n = 4 (Al28Sc16Y4N48)", "r²SCAN+rVV10": 3.49, "r²SCAN": 3.52, "PBEsol": 3.06, "LDA": 3.04, "HSE06": 4.33}, {"member": "n = 8 (Al24Sc16Y8N48)", "r²SCAN+rVV10": 3.12, "r²SCAN": 3.17, "PBEsol": 2.64, "LDA": 2.53, "HSE06": 3.97}], "agreement": {"margin": 0.03, "all methods": {"on_each_member's_sign": {"agree": 3, "disagree": 0}, "on_each_pair's_order": {"agree": 3, "disagree": 0}}, "r²SCAN against r²SCAN+rVV10": {"on_each_member's_sign": {"agree": 3, "disagree": 0}, "on_each_pair's_order": {"agree": 3, "disagree": 0}, "mean_difference": 0.0433, "mean_absolute_difference_as_percent_of_the_mean_size": 1.3, "mean_absolute_difference_in_changes_between_members_as_percent_of_their_mean_size": 3.4}, "PBEsol against r²SCAN+rVV10": {"on_each_member's_sign": {"agree": 3, "disagree": 0}, "on_each_pair's_order": {"agree": 3, "disagree": 0}, "mean_difference": -0.473, "mean_absolute_difference_as_percent_of_the_mean_size": 13.8, "mean_absolute_difference_in_changes_between_members_as_percent_of_their_mean_size": 13.8}, "LDA against r²SCAN+rVV10": {"on_each_member's_sign": {"agree": 3, "disagree": 0}, "on_each_pair's_order": {"agree": 3, "disagree": 0}, "mean_difference": -0.533, "mean_absolute_difference_as_percent_of_the_mean_size": 15.5, "mean_absolute_difference_in_changes_between_members_as_percent_of_their_mean_size": 24.1}, "HSE06 against r²SCAN+rVV10": {"on_each_member's_sign": {"agree": 3, "disagree": 0}, "on_each_pair's_order": {"agree": 3, "disagree": 0}, "mean_difference": 0.857, "mean_absolute_difference_as_percent_of_the_mean_size": 24.9, "mean_absolute_difference_in_changes_between_members_as_percent_of_their_mean_size": 6.9}}}, {"quantity": "the barrier to uniform reversal by the layered hexagonal structure, in meV per formula unit", "methods_and_checks": ["DFT, from structures that the learned potential PET-MAD proposed. Each semilocal functional has its own relaxations, and any other method is a single point on those of r²SCAN+rVV10. A film is a bulk cell, strained from its own composition's stress-free wurtzite phase. A barrier is its top over the starting state, so it leaves out the larger climb from any lower structure on the way. Barriers have no measured values. The nearest checks against measurements follow, for r²SCAN+rVV10. The steepest slope of a uniform reversal's energy against its polarisation, in stress-free cells, against alloy films' coercive fields: 4.0 times as large on 9 values (mark 50%). This missed our marks. In clamped AlScN it's 6 times. Films switch by nuclei and moving walls. That slope's relative changes, against those of coercive fields: the changes are 39% off; 12 of 14 go the right way. This met our marks."], "members": [{"member": "n = 0 (Al32Sc16N48)", "r²SCAN+rVV10": 228.8, "r²SCAN": 240.8, "PBEsol": 185.4, "LDA": 176.7, "HSE06": 227.4}, {"member": "n = 4 (Al28Sc16Y4N48)", "r²SCAN+rVV10": 223.3, "r²SCAN": 234.4, "PBEsol": 179.3, "LDA": 173.5, "HSE06": 220.3}, {"member": "n = 8 (Al24Sc16Y8N48)", "r²SCAN+rVV10": 174.9, "r²SCAN": 187.8, "PBEsol": 132.1, "LDA": 123.7, "HSE06": 172.0}], "agreement": {"margin": 2.0, "all methods": {"on_each_member's_sign": {"agree": 3, "disagree": 0}, "on_each_pair's_order": {"agree": 3, "disagree": 0}}, "r²SCAN against r²SCAN+rVV10": {"on_each_member's_sign": {"agree": 3, "disagree": 0}, "on_each_pair's_order": {"agree": 3, "disagree": 0}, "mean_difference": 12.0, "mean_absolute_difference_as_percent_of_the_mean_size": 5.7, "mean_absolute_difference_in_changes_between_members_as_percent_of_their_mean_size": 3.3}, "PBEsol against r²SCAN+rVV10": {"on_each_member's_sign": {"agree": 3, "disagree": 0}, "on_each_pair's_order": {"agree": 3, "disagree": 0}, "mean_difference": -43.4, "mean_absolute_difference_as_percent_of_the_mean_size": 20.8, "mean_absolute_difference_in_changes_between_members_as_percent_of_their_mean_size": 2.2}, "LDA against r²SCAN+rVV10": {"on_each_member's_sign": {"agree": 3, "disagree": 0}, "on_each_pair's_order": {"agree": 3, "disagree": 0}, "mean_difference": -51.0, "mean_absolute_difference_as_percent_of_the_mean_size": 24.4, "mean_absolute_difference_in_changes_between_members_as_percent_of_their_mean_size": 4.3}, "HSE06 against r²SCAN+rVV10": {"on_each_member's_sign": {"agree": 3, "disagree": 0}, "on_each_pair's_order": {"agree": 3, "disagree": 0}, "mean_difference": -2.43, "mean_absolute_difference_as_percent_of_the_mean_size": 1.2, "mean_absolute_difference_in_changes_between_members_as_percent_of_their_mean_size": 3.0}}}, {"quantity": "the barrier on the lowest free path found, in meV per formula unit", "methods_and_checks": ["DFT, from structures that the learned potential PET-MAD proposed. Each semilocal functional has its own relaxations, and any other method is a single point on those of r²SCAN+rVV10. A film is a bulk cell, strained from its own composition's stress-free wurtzite phase. A barrier is its top over the starting state, so it leaves out the larger climb from any lower structure on the way. On a free path the rows of atoms needn't reverse in step, so its barrier depends on the cell's size. The main method is r²SCAN+rVV10. The other methods have only the saddle that is highest in the main one. Barriers have no measured values. The nearest checks against measurements follow, for r²SCAN+rVV10. The steepest slope of a uniform reversal's energy against its polarisation, in stress-free cells, against alloy films' coercive fields: 4.0 times as large on 9 values (mark 50%). This missed our marks. In clamped AlScN it's 6 times. Films switch by nuclei and moving walls. That slope's relative changes, against those of coercive fields: the changes are 39% off; 12 of 14 go the right way. This met our marks."], "members": [{"member": "n = 0 (Al32Sc16N48)", "r²SCAN+rVV10": 61.9, "r²SCAN": 59.3, "PBEsol": 59.9, "LDA": 61.2, "HSE06": 58.3}, {"member": "n = 4 (Al28Sc16Y4N48)", "r²SCAN+rVV10": 67.6, "r²SCAN": 65.4, "PBEsol": 61.6, "LDA": 63.6, "HSE06": 63.0}, {"member": "n = 8 (Al24Sc16Y8N48)", "r²SCAN+rVV10": 45.6, "r²SCAN": 44.9, "PBEsol": 40.9, "LDA": 40.6, "HSE06": 43.1}], "agreement": {"margin": 2.0, "all methods": {"on_each_member's_sign": {"agree": 3, "disagree": 0}, "on_each_pair's_order": {"agree": 2, "disagree": 0, "too_close_to_tell": 1}}, "r²SCAN against r²SCAN+rVV10": {"on_each_member's_sign": {"agree": 3, "disagree": 0}, "on_each_pair's_order": {"agree": 3, "disagree": 0}, "mean_difference": -1.83, "mean_absolute_difference_as_percent_of_the_mean_size": 3.1, "mean_absolute_difference_in_changes_between_members_as_percent_of_their_mean_size": 8.6}, "PBEsol against r²SCAN+rVV10": {"on_each_member's_sign": {"agree": 3, "disagree": 0}, "on_each_pair's_order": {"agree": 2, "disagree": 0, "too_close_to_tell": 1}, "mean_difference": -4.23, "mean_absolute_difference_as_percent_of_the_mean_size": 7.3, "mean_absolute_difference_in_changes_between_members_as_percent_of_their_mean_size": 18.2}, "LDA against r²SCAN+rVV10": {"on_each_member's_sign": {"agree": 3, "disagree": 0}, "on_each_pair's_order": {"agree": 3, "disagree": 0}, "mean_difference": -3.23, "mean_absolute_difference_as_percent_of_the_mean_size": 5.5, "mean_absolute_difference_in_changes_between_members_as_percent_of_their_mean_size": 19.5}, "HSE06 against r²SCAN+rVV10": {"on_each_member's_sign": {"agree": 3, "disagree": 0}, "on_each_pair's_order": {"agree": 3, "disagree": 0}, "mean_difference": -3.57, "mean_absolute_difference_as_percent_of_the_mean_size": 6.1, "mean_absolute_difference_in_changes_between_members_as_percent_of_their_mean_size": 9.5}}}, {"quantity": "the polarisation that reverses by the layered hexagonal structure, in μC/cm²", "methods_and_checks": ["DFT, from structures that the learned potential PET-MAD proposed. Each semilocal functional has its own relaxations, and any other method is a single point on those of r²SCAN+rVV10. A film is a bulk cell, strained from its own composition's stress-free wurtzite phase. The nearest checks against measurements follow, for r²SCAN+rVV10. The polarisation, against the remanent one of AlScN, AlBN, AlYN, AlGdN, GaScN and ZnMgO films: 7% off on 15 values (mark 10%); the changes are 37% off; 6 of 6 go the right way. This met our marks."], "members": [{"member": "n = 0 (Al32Sc16N48)", "r²SCAN+rVV10": 110.5, "r²SCAN": 111.3, "PBEsol": 108.4, "LDA": 108.6}, {"member": "n = 4 (Al28Sc16Y4N48)", "r²SCAN+rVV10": 101.5, "r²SCAN": 102.5, "PBEsol": 98.9, "LDA": 98.7}, {"member": "n = 8 (Al24Sc16Y8N48)", "r²SCAN+rVV10": 89.5, "r²SCAN": 91.4, "PBEsol": 85.5, "LDA": 83.8}], "agreement": {"margin": 0.3, "all methods": {"on_each_member's_sign": {"agree": 3, "disagree": 0}, "on_each_pair's_order": {"agree": 3, "disagree": 0}}, "r²SCAN against r²SCAN+rVV10": {"on_each_member's_sign": {"agree": 3, "disagree": 0}, "on_each_pair's_order": {"agree": 3, "disagree": 0}, "mean_difference": 1.23, "mean_absolute_difference_as_percent_of_the_mean_size": 1.2, "mean_absolute_difference_in_changes_between_members_as_percent_of_their_mean_size": 5.2}, "PBEsol against r²SCAN+rVV10": {"on_each_member's_sign": {"agree": 3, "disagree": 0}, "on_each_pair's_order": {"agree": 3, "disagree": 0}, "mean_difference": -2.9, "mean_absolute_difference_as_percent_of_the_mean_size": 2.9, "mean_absolute_difference_in_changes_between_members_as_percent_of_their_mean_size": 9.0}, "LDA against r²SCAN+rVV10": {"on_each_member's_sign": {"agree": 3, "disagree": 0}, "on_each_pair's_order": {"agree": 3, "disagree": 0}, "mean_difference": -3.47, "mean_absolute_difference_as_percent_of_the_mean_size": 3.4, "mean_absolute_difference_in_changes_between_members_as_percent_of_their_mean_size": 18.1}}}]}